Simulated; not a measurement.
{"formula": "LaCoZn2", "space_group": "R3m", "property": "electric field gradients and quadrupole couplings", "method": {"name": "r²SCAN", "program": "dft", "known_error": "In our tests on 74 crystals, none a known magnet or with a U, 83 quadrupole couplings lay typically 10% from the measured ones, but small ones can be far off, and in four salts with nearly degenerate d orbitals Fe's Mössbauer splittings were mostly 1.6 to 3 times too large."}, "notes": ["The gradients are for atoms at rest. Vzz is the tensor's principal value of largest size. A coupling is the size of eQVzz/h, for the isotope's tabulated quadrupole moment Q (Stone, IAEA, INDC(NDS)-0833, 2021). A site's number counts its element's sites in the structure's order.", "The gradients are those of the magnetic state, whose order, uneven filling of the orbitals or slight distortion can give a site a gradient or an asymmetry that the structure's symmetry forbids. Where it makes a site's atoms differ, the largest is given. An NQR line leaves out the hyperfine field of that order, which would split it.", "The remaining notes are on the crystal's structure and ground state.", "r²SCAN puts the magnetic metals Cr, Fe and Co too low in energy beside many of their compounds, so one that has been made can seem unstable, most of all where that element is among its competing phases.", "r²SCAN can give a metal moments that are too large, or that the real one lacks, and can choose the wrong order."], "caution": "Some of these results are doubtful; see the notes after them.", "structure": {"cell": {"a": 4.287, "c": 14.966}, "sites": [["La", "3a", 0, 0, 0], ["Co", "3a", 0, 0, 0.1933], ["Zn", "3a", 0, 0, 0.5174], ["Zn", "3a", 0, 0, 0.8028]], "relaxed_in": "r²SCAN", "starting_structure": "a calculated one from the Alexandria database"}, "values": {"sites": {"La": {"Vzz_1e21_V_per_m2": -5.01, "asymmetry": 0.22, "isotope": "139La", "quadrupole_coupling_size_MHz": 25.0, "highest_NQR_line_MHz": 5.33}, "Co": {"Vzz_1e21_V_per_m2": 4.6, "asymmetry": 0.29, "Vzz_axis": "at 82° to its shortest bond (to Zn)", "isotope": "59Co", "quadrupole_coupling_size_MHz": 46.7, "highest_NQR_line_MHz": 9.93}, "Zn1": {"Vzz_1e21_V_per_m2": 6.47, "asymmetry": 0.05, "isotope": "67Zn", "quadrupole_coupling_size_MHz": 19.1, "highest_NQR_line_MHz": 5.72}, "Zn2": {"Vzz_1e21_V_per_m2": 7.19, "asymmetry": 0.16, "isotope": "67Zn", "quadrupole_coupling_size_MHz": 21.2, "highest_NQR_line_MHz": 6.33}}}, "ground_state": {"method": "r²SCAN", "program": "dft", "energy_above_hull_meV_per_atom": 159, "magnetic_order": "antiferromagnetic"}, "notes_on_the_results": {"notes": ["By Löwdin's projections, Co's d orbitals hold 7.96 electrons, and dxy + dx²−y² − (dxz + dyz)/2 − dz² is −0.09, with z along the axis of Vzz. These counts move charge from anions to cations, so they compare only between sites with like neighbours, and to about 0.03 electron. A positive imbalance makes Vzz more positive, but uneven p orbitals, which aren't counted, often outweigh it.", "At La, Zn1 and Zn2, a coarser mesh of k-points may change the gradient by up to a quarter, or by 0.04 × 10²¹ V/m² where it is small.", "The remaining notes are on the crystal's structure and ground state.", "Another structure of this formula, one from Alexandria in space group Cmcm, lies 62 meV per atom below the crystal.", "A non-collinear magnetic order, of which none was calculated, is likely to be lower.", "In its magnetic order, a distortion strains the crystal by up to 1.5% and shifts atoms by up to 0.03 Å, which is averaged out in the structure that is given."]}, "run_times": {"this_property": ["r²SCAN single point with electric field gradients, 2 runs (16 atoms, spin-polarised): 3.7 min (294 k-points) and 6.1 min (594 k-points) on 16 vCPUs (Intel Xeon).", "r²SCAN single point (16 atoms, 864 k-points, spin-polarised): 7.2 min on 16 vCPUs (Intel Xeon).", "Together these used 4.5 vCPU-hours."]}}